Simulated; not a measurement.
{"formula": "AgCuHgGeS4", "space_group": "I-4", "property": "point defect", "of": {"defect": "N on S's site"}, "method": {"name": "r²SCAN supercell at one k-point, searched from several starting structures in PBEsol, corrected for its size, and set against HSE06's band edges", "program": "VASP 6.6.1, with our DFT code for the band edges and the permittivity, and pydefect 0.10.1 for the correction", "known_error": "Twenty-four acceptors' levels were 0.26 eV from measured ones on average, and mostly too deep; formation energies were 0.5 eV off for Schottky and Frenkel pairs, nearly all in halides, and a like calculation of neutral oxygen vacancies was 0.8 eV off."}, "notes": ["Charges from +3 to −1 were calculated, in a supercell of 48 atoms whose images lie 10.4 Å apart. There, at one mean-value k-point, away from Γ, VASP relaxed 14 defect structures with PBEsol, and then, with r²SCAN, the best at each charge that the defect held. A relaxation stops, often at its first step in the second functional, once it is predicted to gain under 4 meV more in the first or 8 meV in the second, and that gain is counted. One that runs out of steps may have up to 50 meV left. The size correction (after Kumagai and Oba) uses a static permittivity of 11.8 to 16.1 by axis, from our DFT code's perturbation theory with r²SCAN. That functional gives this crystal a direct gap of only 0.28 eV, so the permittivity is a rough one, from a coarse k-mesh that avoids the points of high symmetry.", "N₂ is taken as no richer than at 1000 K and 1 bar, and all else is at 0 K.", "The remaining notes are on the crystal's structure and ground state.", "r²SCAN puts Cu's and Ag's filled d levels too high, so such a compound's gap is typically 0.6 to 1.1 eV too narrow, and can close."], "caution": "Some of these results are doubtful; see the notes after them.", "structure": {"cell": {"a": 5.632, "c": 10.804}, "sites": [["Ag", "2a", 0, 0, 0], ["Cu", "2b", 0, 0, 0.5], ["Hg", "2c", 0, 0.5, 0.25], ["Ge", "2d", 0, 0.5, 0.75], ["S", "8g", 0.2051, 0.2579, 0.6237]], "relaxed_in": "r²SCAN", "starting_structure": "a calculated one from the Open Quantum Materials Database"}, "values": {"host_band_gap_eV": 1.04, "stable_charges": null, "transition_levels": [{"charges": "+2/+1", "above_valence_band_eV": null, "below_conduction_band_eV": null}, {"charges": "+1/-1", "above_valence_band_eV": null, "below_conduction_band_eV": null}], "formation_energy_with_fermi_level_at_valence_band_top_eV": {"+2": 3.38, "+1": null, "-1": 3.66}, "formation_energy_with_fermi_level_in_mid_gap_eV": 3.14, "growth_for_these_energies": {"favours_the_defect": "most", "chemical_potentials_from_elements_at_0_K_eV": {"N": -1.03, "S": -0.49}, "in_equilibrium_with": ["the phases into which the crystal would decompose, in its place", "elemental Hg", "N₂ gas at 1000 K and 1 bar", "solid Ag₂HgGeS₄ from the Materials Project", "solid GeS₂ from the Materials Project", "solid Cu₅Ge₂S₇ (structure by analogy)"]}, "unpaired_electrons": {"+2": 1, "+1": 0, "-1": 0}}, "ground_state": {"method": "r²SCAN", "program": "our DFT code", "energy_above_hull_meV_per_atom": 6, "magnetic_order": "none"}, "notes_on_the_results": {"notes": ["Aligned by the mean electrostatic potential, HSE06's valence-band top lies 0.58 eV below r²SCAN's, and its conduction-band bottom 0.17 eV above r²SCAN's, whose gap is 0.29 eV with the supercell's settings. These values leave out spin–orbit coupling, which narrows the ground state's gap by 0.03 eV. Unless it is said below, a deep level stays put while those edges move, so its depth changes by that edge's shift.", "At a charge of −1, it has 1 Ge at 1.82 Å, 1 Cu at 1.97 Å, 1 Hg at 2.22 Å and 1 Ag at 2.25 Å, where S had 1 Ge at 2.25 Å, 1 Cu at 2.29 Å, 1 Ag at 2.53 Å and 1 Hg at 2.59 Å. At a charge of +2, with one unpaired electron and 52% of the atoms' spin on two Cu and one N, it has 1 S at 1.79 Å, 1 Ge at 1.90 Å, 1 Cu at 1.97 Å and 1 Ag at 2.26 Å, where S had 1 Ge at 2.25 Å, 1 Cu at 2.29 Å, 1 Ag at 2.53 Å and 1 Hg at 2.59 Å (of which 1 Hg is now 4.15 Å away), and lies 1.1 Å off the site, and one S atom has moved 0.8 Å towards the defect's site.", "These energies put the crystal 6 meV per atom above its competing phases of other formulas, which is within the functional's error, so it is taken as level with them, which narrows the chemical potentials' range or fixes them.", "The closed shell at a charge of +1 came out unstable beside a stable open one, from whose structure it wasn't started. So a lower form or spin of it may have been missed, and its energy and levels aren't settled.", "These numbers aren't settled, and are only for information. The charges that came out stable are +2 and −1. With the Fermi level at the valence-band top, the formation energy came out at 3.40 eV at a charge of +3 and 3.84 eV at +1. Counted from the valence-band top, the runs put the level (+2/−1) at 0.09 eV.", "Its structure at a charge of +1 isn't described here, and may differ by bonds that are broken or made. Only the nearest neighbours are listed, so longer bonds may be left out."]}, "run_times": {"this_property": ["Our DFT code, r²SCAN single point (8 atoms, 4×4×4 k-mesh): 8 s on 4 vCPUs (Intel Xeon Platinum 8488C).", "Our DFT code, HSE06 single point with band energies (8 atoms, 5×5×5 k-mesh, bands at 1 k-point): 70 s on 16 vCPUs (AMD EPYC).", "Our DFT code, r²SCAN single point with band energies (8 atoms, 5×5×5 k-mesh, bands at 4 k-points): 10 s on 4 vCPUs (AMD EPYC).", "Our DFT code, r²SCAN DFPT permittivity and Born charges with their ground state (8 atoms, 4×4×4 k-mesh): 6.6 min on 4 vCPUs (AMD EPYC).", "Our DFT code, r²SCAN DFPT Γ-point phonons with their ground state (8 atoms, 4×4×4 k-mesh): 6.0 min on 16 vCPUs (AMD EPYC).", "pydefect, finite-size charge corrections, 15 runs: 1 to 3 s each on 4 vCPUs (AMD EPYC), summing to 29 s.", "Its runs, timed or not, include those on the perfect crystal, and any on an element, but not those behind its hull of competing phases."]}}